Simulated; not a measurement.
{"formula": "Ce2PrSmN4", "space_group": "P2/m", "property": "band gap", "method": {"name": "HSE06, without phonons or spin–orbit coupling", "program": "our DFT code", "known_error": "In our tests HSE06 left no gap in two magnets that are measured to have one of about 1 eV or more."}, "notes": ["The calculation keeps the crystal's symmetry, so it could miss a gap that needs orbitals or charges to order, or atoms to pair.", "The remaining notes are on the crystal's structure and ground state.", "Pr and Sm are calculated as trivalent, with their 4f electrons held in the core, so those moments and levels are left out. Their PAW files are pslibrary's, regenerated with an added f projector that was set by agreement with VASP.", "r²SCAN leaves the 4f electron of trivalent Ce at the Fermi level, which can make an insulator a metal. A partly filled 4f shell has several states in r²SCAN, and a calculation can end in one that is up to 0.1 eV per atom above the lowest.", "r²SCAN can give a metal moments that are too large, or that the real one lacks, and can choose the wrong order."], "caution": "Some of these results are doubtful; see the notes after them.", "structure": {"cell": {"a": 6.242, "b": 3.601, "c": 6.243, "beta": 109.44}, "sites": [["Ce", "1a", 0, 0, 0], ["Ce", "1f", 0, 0.5, 0.5], ["Pr", "1e", 0.5, 0.5, 0], ["Sm", "1g", 0.5, 0, 0.5], ["N", "2m", 0.2377, 0, 0.7403], ["N", "2n", 0.2419, 0.5, 0.2526]], "relaxed_in": "r²SCAN", "starting_structure": "a calculated one from the Alexandria database"}, "values": {"band_gap_eV": 0.0, "sizes_of_the_largest_moments_within_atomic_spheres_μB": {"Ce": 0.87}}, "ground_state": {"method": "r²SCAN", "program": "our DFT code", "energy_above_hull_meV_per_atom": 3, "band_gap_eV": 0.0, "magnetic_order_without_the_4f_moments_of_Pr_and_Sm": "antiferromagnetic"}, "notes_on_the_results": {"notes": ["HSE06's state is the lower of two that were found with the d or f orbitals filled differently, by 4 meV per atom."]}, "run_times": {"this_property": ["Our DFT code, HSE06 single point with band energies (16 atoms, 70 k-points, bands at 11 k-points, spin-polarised): 25 min on 16 vCPUs (Intel Xeon).", "Our DFT code, HSE06 single point with band energies (16 atoms, 70 k-points, bands at 11 k-points, spin-polarised): 17 min on 32 vCPUs (Intel Xeon).", "Our DFT code, PBEsol+U single point, 2 runs (16 atoms, 8 k-points, spin-polarised): 27 to 42 s each on 4 vCPUs (Intel Xeon).", "Our DFT code, PBEsol+U search for the lowest filling of the orbitals (16 atoms, 8 k-points, spin-polarised, light settings): 2.7 min on 4 vCPUs (Intel Xeon).", "Our DFT code, HSE06 single point with band energies, with its SCF unconverged (16 atoms, 70 k-points, bands at 11 k-points, spin-polarised): 78 s on 32 vCPUs (AMD EPYC).", "Together these used 17 vCPU-hours."]}}